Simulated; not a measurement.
{"formula": "MnNi2Rh", "space_group": "P4/mmm", "property": "magnetic ground state among collinear orders", "method": {"name": "r²SCAN", "program": "dft", "known_error": "On metals of V to Ni other than oxides and halides in our tests, it told rightly whether a magnet has a net moment or is an antiferromagnet in 82 of 96, made strong magnets' net moments 14% too large on average, and gave moments to 13 of 22 that have no magnetic order. Its competing phases and elements may have used any of our builds. Put on one zero, their energies agreed within 0.13 meV per atom in nine of ten, but about one magnetic run in fifty ended in another state."}, "notes": ["The moments are spins alone, and a site's is that within a sphere whose radius is about 0.4 of its atom's shortest bond.", "Moments that are too large can reverse the polarisation's sign, as they do in iron.", "In our tests r²SCAN made most magnetic metals' net moments too large, a few by over half. A weak moment can be several times too large, and even a large one may not be real."], "caution": "Some of these results are doubtful; see the notes after them.", "values": {"magnetic_order": "ferromagnetic", "kind_of_order_is_decided_in_this_method": false, "net_moment_μB_per_formula_unit": 5.35, "magnetisation_T": 1.28, "site_moments_μB": {"Mn": 3.57, "Ni": 0.72, "Rh": 0.46}, "spin_polarisation_at_fermi_level_percent": -1, "list_of_orders": [{"order": "parallel spins", "energy_meV_per_magnetic_atom": 0}, {"order": "spins opposed in none of the Mn–Mn pairs at 3.63 Å and half at 3.69 Å", "energy_meV_per_magnetic_atom": 3.0}, {"order": "spins opposed in all of the Mn–Mn pairs at 3.63 Å and none at 3.69 Å", "energy_meV_per_magnetic_atom": 12.0}, {"order": "spins opposed in none of the Mn–Mn pairs at 3.63 Å and all at 3.69 Å", "energy_meV_per_magnetic_atom": 15.1}]}, "structure": {"cell": {"a": 3.629, "c": 3.682}, "sites": [["Mn", "1a", 0, 0, 0], ["Ni", "2e", 0, 0.5, 0.5], ["Rh", "1c", 0.5, 0.5, 0]], "relaxed_in": "r²SCAN", "starting_structure": "a calculated one from the Alexandria database"}, "ground_state": {"method": "r²SCAN", "program": "dft", "energy_above_hull_meV_per_atom": 42}, "notes_on_the_results": {"notes": ["By their coarse meshes of k-points, the list's energies can be several meV off.", "The polarisation is averaged over about 0.1 eV, and is negative since it favours the minority spin.", "The magnetic order is undecided, since the lowest states are too close to rank with confidence. One of them has a net moment of 0.4 μB per formula unit, and the values are for another.", "This is the lowest state found from eight collinear starts. The list's distances and energies, per Mn or Ni atom, are from rougher runs with fewer k-points, on the structure relaxed from parallel spins. With the two compared states relaxed and with the full k-points, the best other state lies 1.1 meV per Mn or Ni atom higher. The best other state turns over less often than the simplest orders do, as with two layers up and two down, or unevenly, as with one spin in four. Against parallel spins, the lowest of the simplest lies at +13.6 meV per Mn or Ni atom with the full k-points. The list leaves out further states, from +52 up."]}}